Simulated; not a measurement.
{"formula": "YMgGaS4", "space_group": "Imma", "property": "band gap under pressure", "method": {"name": "r²SCAN, from cells of slightly less and more volume with the shape and atoms relaxed, at 0 K", "program": "dft", "known_error": "In our tests of r²SCAN on nine mostly stiff crystals without moments, the gap's dE/d ln V was on average 1.0 eV from the measured one and its dE/dP 7 meV per GPa, though a soft crystal's error per GPa can be many times that."}, "caution": "Some of these results are doubtful; see the notes after them.", "structure": {"cell": {"a": 7.557, "b": 7.541, "c": 10.639}, "sites": [["Y", "4c", 0.25, 0.25, 0.25], ["Mg", "4a", 0, 0, 0], ["Ga", "4e", 0, 0.25, 0.6199], ["S", "8h", 0, 0.0055, 0.7533], ["S", "8i", 0.2413, 0.25, 0.9958]], "relaxed_in": "r²SCAN", "starting_structure": "a calculated one from the Alexandria database"}, "values": {"gap_slope_with_pressure_meV_per_GPa": 1.7, "gap_slope_with_log_volume_eV": -0.13, "least_direct_gap_slope_with_log_volume_eV": -0.13, "hydrostatic_bulk_modulus_GPa": 76.7}, "ground_state": {"method": "r²SCAN", "program": "dft", "energy_above_hull_meV_per_atom": 70, "band_gap_eV": 0.84, "magnetic_order": "none"}, "notes_on_the_results": {"notes": ["With 2% less and more volume (steps of 0.02 in ln V), and the shape and atoms relaxed, the pressure changes by +1.60 and −1.47 GPa, which is a bulk modulus of 76.7 GPa. Each 1% of volume changes a by 0.34%, b by 0.32% and c by 0.34%.", "The r²SCAN gap changes by 0 meV when squeezed and by −5 meV when stretched, so dE/d ln V is −0.13 eV and dE/dP is 1.7 meV per GPa. The two sides differ, so that slope is rough.", "The gap stays direct, so the least direct gap has nearly the same slope.", "A slope of under 1 eV in the volume is within the method's error, so even its sign is unsure.", "The remaining notes are on the crystal's structure and ground state.", "At its size, the gap in r²SCAN is typically 20 to 40% too narrow, by our tests, and can be under half the real one."]}, "run_times": {"this_property": ["r²SCAN relaxation in a fixed cell, 6 runs (14 atoms, 5×5×5 k-mesh): from 7 s (1 step) to 13 s (4 steps) on 16 vCPUs (AMD EPYC), summing to 62 s.", "r²SCAN single point with band energies, 3 runs (14 atoms, bands at 18 k-points): from 15 s (72 k-points) to 15 s (4×4×4 k-mesh) on 4 vCPUs (AMD EPYC), summing to 45 s.", "Together these used 20 vCPU-minutes."]}}